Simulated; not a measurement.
{"formula": "AuV2O6", "space_group": "Ibam", "property": "relaxed structure and formation energy", "method": {"name": "r²SCAN+U (U = 1 eV on V)", "program": "dft", "known_error": "On oxides and halides with a U in our tests, it missed measured formation enthalpies by 0.03 eV per atom and volumes by 1% on average. Its competing phases and elements may have used any of our builds. Put on one zero, their energies agreed within 0.13 meV per atom in nine of ten, but about one magnetic run in fifty ended in another state."}, "notes": ["A learned potential took the relaxation's first steps, and DFT finished it. No distortion of lower symmetry was looked for, except any that an order of spins or orbitals brings, so the crystal may be unstable against one.", "The values with spin–orbit coupling rest on a further run, with no atom moved and the spins started along c. All the others leave it out.", "The hull is built from a list of measured and predicted phases of these elements, in the same method. Most of those were relaxed by a learned potential and then loosely by DFT, which in a few left the potential's cell as it was.", "The energies of the metals with a U, and of O₂, F₂ and Cl₂, each have a shift that is fitted to measured formation enthalpies.", "A label such as O1 counts that element's sites, in the structure's order.", "The formation energy is relative to fcc Au, V's fitted energy and O₂'s fitted energy.", "With spin–orbit coupling a gap in r²SCAN+U is usually too narrow, so it needn't be nearer the real one than the gap without.", "r²SCAN+U can choose the wrong magnetic order, or give one to a crystal that really has none."], "caution": "Some of these results are doubtful; see the notes after them.", "structure": {"cell": {"a": 5.836, "b": 13.86, "c": 6.591}, "sites": [["Au", "4a", 0, 0, 0.25], ["V", "8j", 0.2412, 0.3216, 0], ["O", "8j", 0.0205, 0.7428, 0], ["O", "16k", 0.2388, 0.1107, 0.2906]], "relaxed_in": "r²SCAN+U (U = 1 eV on V)", "before_relaxation": {"source": "a calculated one from the Alexandria database", "space_group": "Ibam", "cell": {"a": 5.933, "b": 14.012, "c": 6.908}, "sites": [["Au", "4a", 0, 0, 0.25], ["V", "8j", 0.2411, 0.3218, 0], ["O", "8j", 0.0252, 0.74, 0], ["O", "16k", 0.2349, 0.1113, 0.2943]]}}, "values": {"formation_energy_eV_per_atom": -1.722, "energy_above_hull_meV_per_atom": 107, "band_gap_eV": 0.6, "gap_is_direct": false, "least_direct_gap_eV": 0.65, "density_g_per_cm3": 4.92, "volume_Å3_per_atom": 14.81, "magnetic_order": "antiferromagnetic", "kind_of_order_is_decided_in_this_method": true, "net_moment_μB_per_formula_unit": 0.0, "formation_energy_with_spin_orbit_eV_per_atom": -1.726, "band_gap_with_spin_orbit_eV": 0.47, "dimensions_of_bonding": 3, "is_polar": false, "nearest_neighbours_Å": {"V–O": 1.67, "Au–O": 2.09}, "neighbours": {"Au": "4 O at 2.09 Å [AuO₄, with angles of 86, 96 and 165°]", "V": "4 O (2 at 1.67 and 2 at 1.77 Å) [VO₄ tetrahedron]", "O1": "2 V at 1.77 Å (172° apart)", "O2": "1 V at 1.67 Å and 1 Au at 2.09 Å (V–O–Au 124°)"}, "shortest_distances_of_other_pairs_Å": {"Au–Au": 3.3, "Au–V": 3.33, "V–V": 3.53}, "lowest_mixture_of_other_formulas": [{"formula": "V2O5", "space_group": "P4/n", "share_of_atoms": 0.778, "formation_energy_eV_per_atom": -2.296, "structure_is_from": "our own calculations"}, {"formula": "Au2O3", "space_group": "Fdd2", "share_of_atoms": 0.185, "formation_energy_eV_per_atom": -0.233, "structure_is_from": "the Materials Project"}, {"formula": "Au", "share_of_atoms": 0.037}], "energy_above_that_mixture_meV_per_atom": 107}, "notes_on_the_results": {"notes": ["Through its 4 O, Au shares corners with 4 V. Through its 4 O, V shares corners with 2 Au and 2 V (V–O–V 172°).", "Another structure of this formula, one built by analogy with a form of CuV₂O₆, in space group P-1, lies 54 meV per atom below the crystal. That structure has a formation energy of −1.776 eV per atom and 13.7 Å³ per atom, and is listed with 9 atoms in its primitive cell. On its own mesh of k-points, that structure's gap is 0.4 eV in r²SCAN+U (a full calculation may find another magnetic order, and a gap that differs by about 1 eV).", "The V₂O₅ in the mixture lies 11 meV per atom below a measured form, which is in space group Pmmn (COD 2020756).", "Occupations of the d shells' natural orbitals, out of 1 for each spin, with U = 1 eV on V: V, 0.37, 0.35, 0.32, 0.29 × 2 in both spins.", "The band gap is indirect, from a point near k = (0, 0, 0.61) to a point near k = (0, 0, 0.35). At their nearest, the two edges' k-points lie 0.25 Å⁻¹ apart. The least direct gap lies at the zone-boundary point k = (0, 0.5, 0.5). Here k is in the reciprocal axes of the conventional cell.", "The crystal has moments on Au, which has no U, and in our tests on such compounds the gap in r²SCAN+U was typically a third of HSE06's."]}, "run_times": {"relaxation_and_ground_state": ["The learned potential PET-OMat, first guess at the structure, which DFT may not use (18 atoms): 10 s on 4 vCPUs (Intel Xeon).", "r²SCAN+U single point, 5 runs (18 atoms): from 6 s (75 k-points, light settings) to 11 s (96 k-points, spin-polarised, light settings) on 4 vCPUs (AMD EPYC), summing to 46 s.", "r²SCAN+U single point, 13 runs (spin-polarised): from 8 s (18 atoms, 75 k-points, light settings) to 43 s (36 atoms, 64 k-points, light settings) on 16 vCPUs, summing to 4.0 min.", "r²SCAN+U relaxation, 2 runs (18 atoms, spin-polarised, 7 steps): 25 s (128 k-points) and 30 s (75 k-points) on 16 vCPUs (AMD EPYC).", "r²SCAN+U single point with band energies, 3 runs (18 atoms, spin-polarised): from 13 s (48 k-points, bands at 13 k-points) to 29 s (147 k-points, bands at 97 k-points) on 16 vCPUs, summing to 63 s.", "r²SCAN+U+SOC single point with band energies, 2 runs (18 atoms, 48 k-points): 25 s (bands at 13 k-points) and 34 s (with a search for the band edges over many further k-points) on 16 vCPUs (AMD EPYC).", "Together these used 1.9 vCPU-hours."]}}